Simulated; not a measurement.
{"formula": "Sn2SbO6", "space_group": "P4_2/mnm", "property": "band gap", "method": {"name": "HSE06, without phonons or spin–orbit coupling, but for the values that name the coupling", "program": "dft", "known_error": "In our tests HSE06 closed several narrow gaps, of up to 0.3 eV, and an optical one of 0.75 eV. A zero can also be false where the real crystal has a lower symmetry."}, "notes": ["The calculation keeps the crystal's symmetry, so it could miss a gap that needs orbitals or charges to order, or atoms to pair."], "caution": "The crystal's structure or ground state is in some doubt; see the notes after the results.", "values": {"band_gap_eV": 0.0, "band_gap_with_spin_orbit_eV": 0.0}, "structure": {"cell": {"a": 4.816, "c": 9.77}, "sites": [["Sn", "4e", 0, 0, 0.3334], ["Sb", "2a", 0, 0, 0], ["O", "4f", 0.3066, 0.3066, 0], ["O", "8j", 0.306, 0.306, 0.3323]], "relaxed_in": "r²SCAN", "starting_structure": "a calculated one from the Alexandria database"}, "ground_state": {"method": "r²SCAN", "program": "dft", "energy_above_hull_meV_per_atom": 108, "band_gap_eV": 0.0, "band_gap_with_spin_orbit_eV": 0.0, "magnetic_order": "none"}, "notes_on_the_results": {"notes": ["When HSE06 is made self-consistent with spin–orbit coupling, there is still no gap.", "The remaining notes are on the crystal's structure and ground state.", "By the formula's charges, its Sb has a partly filled s shell, so in the real crystal those ions may split into two valences and open a gap. In our tests BaBiO₃, SrBiO₃ and BiO₂ were metals with one Bi site, but had gaps in lower forms with two."]}, "run_times": {"this_property": ["HSE06 single point with band energies (18 atoms, 64 k-points, bands at 3 k-points): 20 s on 16 vCPUs (AMD EPYC).", "r²SCAN+SOC single point with band energies (18 atoms, 128 k-points, with a search for the band edges over many further k-points): 20 s on 16 vCPUs (Intel Xeon).", "HSE06+SOC single point (18 atoms, 64 k-points): 7.5 min on 16 vCPUs (Intel Xeon).", "Together these used 2.2 vCPU-hours."]}}